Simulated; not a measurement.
{"formula": "HfPt12Sn3", "space_group": "P4/mmm", "property": "plasma frequency and Fermi velocity", "method": {"name": "r²SCAN", "program": "The DFT code and BoltzTraP2 26.3.1", "known_error": "In our tests on 28 metals, its plasma frequencies missed the measured ones by 13% in the median and were mostly too high, most of all in the magnets Fe and FeSn, at 1.7 and 2.6 times the measured."}, "notes": ["BoltzTraP2 interpolated the bands from 90 irreducible k-points. The sums over the Fermi surface are at 300 K, without spin–orbit coupling. The plasma frequency is Drude's, unscreened. All electrons are taken to have one mean free path λ, which isn't calculated. Correlations that make electrons heavier are left out."], "values": {"plasma_frequency_eV": 2.0, "rms_fermi_velocity_1e5_m_per_s": 3.04, "resistivity_times_mean_free_path_1e-16_ohm_m2": 39.9, "lowest_plasma_frequency_eV": 1.72, "highest_plasma_frequency_eV": 2.12, "resistivity_times_mean_free_path_along_best_axis_1e-16_ohm_m2": 35.8, "resistivity_times_mean_free_path_along_worst_axis_1e-16_ohm_m2": 51.9}, "structure": {"cell": {"a": 4.016, "c": 16.124}, "sites": [["Hf", "1a", 0, 0, 0], ["Pt", "1c", 0.5, 0.5, 0], ["Pt", "1d", 0.5, 0.5, 0.5], ["Pt", "2h", 0.5, 0.5, 0.2491], ["Pt", "4i", 0, 0.5, 0.122], ["Pt", "4i", 0, 0.5, 0.3747], ["Sn", "1b", 0, 0, 0.5], ["Sn", "2g", 0, 0, 0.2499]], "relaxed_in": "r²SCAN", "starting_structure": "a calculated one from the Alexandria database"}, "ground_state": {"method": "r²SCAN", "program": "dft", "energy_above_hull_meV_per_atom": 0, "magnetic_order": "none"}, "notes_on_the_results": {"notes": ["The plasma frequency is 2.12 eV in the ab plane and 1.72 along c, with a root mean square of 2.00. On their own k-mesh, these sums have 0.27 states per eV and atom at the Fermi level.", "The resistivity times λ is 35.8 × 10⁻¹⁶ Ω m² in the ab plane and 51.9 along c, with a harmonic mean of 39.9."]}, "run_times": {"this_property": ["r²SCAN single point with band energies, 3 runs (16 atoms, 196 k-points): from 8 s (bands at 40 k-points) to 22 s (bands at 320 k-points) on 16 vCPUs (AMD EPYC), summing to 38 s.", "BoltzTraP2, band interpolation and Boltzmann transport, 2 runs (16 atoms, 9 bands): 3 s (40 irreducible k-points) and 4 s (90 irreducible k-points) on 4 vCPUs (AMD EPYC).", "Together these used 11 vCPU-minutes."]}}